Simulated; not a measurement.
{"title": "Os dissolved in W", "series": ["Guests in W, on the host's site", "Os in elemental metals, on the host's site"], "method": "Plane-wave PAW DFT in our DFT code, in a neutral periodic cell of the ideal crystal, of fixed size, at 0 K, with no zero-point energy or spin–orbit coupling. The learned potential PET-OMat-S 1.0 proposed starting structures, and gives none of the values. r²SCAN relaxed them with quicker settings: a 2×2×2 k-mesh, a smearing of 0.2 eV, coarser grids, larger cores for a host's late metals, and plane waves that fade out around 390 eV. r²SCAN's energies are single points at those structures, on a 5×5×5 mesh (interpolated from a coarser one) with that cutoff at 570 eV and a search for lower electronic and magnetic states, and are extrapolated from a smearing of 0.1 eV to none. PBEsol, RPBE and optB86b-vdW gave single points on the coarse mesh, with spin only where r²SCAN has moments and with those structures stretched to each one's own lattice, and take r²SCAN's correction for the mesh.", "definitions": "A solution energy is that of putting one guest atom in the crystal, and is positive where that costs energy. The guest comes from hexagonal close-packed Os. A removed host atom joins the host. A relaxation volume is by how much the defect would swell a free crystal, from the cell's pressure. The strain energy is roughly what that swelling would take off the solution energy, and hasn't been taken off. A route's highest saddle includes the making of any vacancy, and so is its activation energy in equilibrium, along its easiest direction. Routes and sites that aren't listed aren't compared, and may be lower.", "known_errors": "These solution energies haven't been checked against measurements. In metals, solutes' activation energies by vacancies were on average 6% off the measured ones, and their differences 74%. That misses our mark for the differences. In tests, a final mesh 1.6 times as dense moved 9 solution energies by 0.03 eV on average (0.9% of their size, and 0.06 eV at most). Cells of twice the size moved 15 solution energies by 0.05 eV on average (1.4% of their size, and 0.19 eV at most). VASP in our DFT code's place moved 9 solution energies by 0.01 eV on average (0.3% of their size, and 0.03 eV at most).", "host": {"name": "W", "structure": "body-centred cubic", "space_group": "Im-3m (229)", "r²SCAN lattice constants, Å": [3.169, 3.169, 3.169], "r²SCAN bulk modulus, GPa": 319, "supercell": "108 sites, at least 13.44 Å from their images"}, "sites": {"on the W site": {"solution energy, eV": {"r²SCAN": 0.76, "PBEsol": 0.81, "RPBE": 0.75, "optB86b-vdW": 0.79}, "agreement": "r²SCAN, PBEsol, RPBE and optB86b-vdW put it from 0.75 to 0.81 eV, a spread of 8% of r²SCAN's value.", "in r²SCAN": {"guest's nearest atoms' distances, Å": {"W": [2.75, 2.75, 2.75, 2.75, 2.75, 2.75, 2.75, 2.75, 3.15, 3.15, 3.15, 3.15, 3.15, 3.15]}, "guest's Bader charge, e": -1.16, "guest's Bader volume, Å³": 18.7, "guest's moment, μB": 0.0, "relaxation volume, Å³": -1.7, "those distances in the perfect crystal, Å": {"W": [2.74, 2.74, 2.74, 2.74, 2.74, 2.74, 2.74, 2.74, 3.17, 3.17, 3.17, 3.17, 3.17, 3.17]}, "guest's distance from the site, Å": 0.0, "largest move of a host atom, Å": 0.02, "strain energy of the fixed cell, eV": 0.0, "atoms around the guest (x y z from it, Å)": "W -1.59 -1.59 1.59; W -1.59 -1.59 -1.59; W 1.59 -1.59 -1.59; W 1.59 -1.59 1.59; W -1.59 1.59 -1.59; W -1.59 1.59 1.59; W 1.59 1.59 1.59; W 1.59 1.59 -1.59; W 0.00 -3.15 0.00; W 0.00 0.00 3.15; W 0.00 0.00 -3.15; W -3.15 0.00 0.00; W 0.00 3.15 0.00; W 3.15 0.00 0.00"}}}, "compared": {"each route's highest saddle over the guest on its lowest site, eV": {"by vacancies": {"r²SCAN": 4.85, "PBEsol": 4.55, "RPBE": 4.32, "optB86b-vdW": 4.39}}}, "run_times": ["r²SCAN relaxation of the perfect supercell, in our DFT code (108 atoms): 88 s on 16 vCPUs (AMD EPYC).", "r²SCAN single points at the full cutoff, on the fine mesh with a search for lower electronic states, and on the coarse mesh, in our DFT code, 2 runs (108 atoms): 48 to 52 s each on one H100.", "single points in PBEsol, RPBE, optB86b-vdW, in our DFT code, 2 runs (108 atoms): 12 to 14 s each on one H100.", "relaxations of a reference crystal or molecule in each functional, in our DFT code, 4 runs (1 to 2 atoms): 9 to 20 s each on 8 vCPUs (AMD EPYC).", "a search for single sites' forms with the learned potential PET-OMat-S 1.0, which only proposes structures (108 atoms): 47 s on 4 vCPUs (AMD EPYC).", "r²SCAN relaxations of one site, in our DFT code (108 atoms): 293 s on 8 vCPUs (AMD EPYC 9755)."]}